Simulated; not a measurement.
{"formula": "Hf5Si3", "space_group": "P6_3/mcm", "property": "lattice thermal conductivity", "of": {"temperature_K": 300}, "method": {"name": "the phonons' Boltzmann equation with three-phonon, four-phonon and isotope scattering but none by electrons, and wave-like tunnelling between branches, on forces from r²SCAN", "program": "The DFT code, phono3py 4.13 and FourPhonon 1.3, with our own scripts for the force constants", "known_error": "In our test on six metals, against the lattice's part in published calculations that have the electrons' scattering, three came within 15% and three were about 2 to 4 times too high, and four carbides and nitrides that we checked for their high values were 4 to 9 times too high."}, "notes": ["The conductivity is a mean over directions, for the perfect lattice as it is at 0 K, whether or not that survives to this temperature.", "The force constants were fitted to the forces in 54 randomly displaced supercells, without the long-range forces of Born charges, which need a gap.", "In r²SCAN the crystal has no gap, or one of under 0.1 eV. Heat that electrons carry, which is most of a good metal's, is left out, and so is their scattering of phonons. In our test, InAs, InSb and black phosphorus, whose calculated gaps are under 0.1 eV, came within 13% of their measured conductivities. Cu, TiC and θ-TaN came within 15% of the lattice's part in published calculations that have that scattering, but W was 4 times as high. Al was about 2 to 3.5 times as high as published even without it. TiN, HfN, TaC and NbC, which were checked for their high values, were 4 to 9 times as high as published lattice parts.", "The strongest bonds set the cubic forces' share, which says little of a loosely held atom.", "The carriers' medians are weighted by the heat that each mode carries, and that of the free path needn't be the product of the other two. These medians follow whichever modes still carry the heat, so more scattering can raise them.", "The carriers' speed along a direction is only its part that way, and the figures that name no direction are of the mean.", "Branches are counted from the lowest at each wavevector.", "The phonons' mesh has 441 wavevectors, and a listed mode's share of the heat is that of all its equivalent wavevectors together. The modes nearest Γ also stand for the longer waves that the mesh misses, so their shares, and those of the lowest frequencies, depend on the mesh.", "Tunnelling between branches is in the conductivity, and is left out of the shares of the heat and of the medians. Tunnelling isn't calculated again for any figure in grains, with one isotope or without four-phonon scattering.", "The grains' walls are taken to scatter every phonon.", "The heat capacity and the diffusivity too are the vibrations' alone.", "The supercells' electrons are smeared by 0.2 eV, which weakens any anomaly that comes from the Fermi surface.", "Wavevectors q are in the reciprocal axes of the conventional cell.", "The values leave out spin–orbit coupling."], "caution": "Some of these results are doubtful; see the notes after them.", "values": {"conductivity_W_per_m_K": 18, "conductivity_by_axis_W_per_m_K": {"a": 13, "b": 13, "c": 28}, "isotopically_pure_conductivity_W_per_m_K": 19, "conductivity_in_100_nm_grains_W_per_m_K": 8.5, "lattice_thermal_diffusivity_mm2_per_s": 8.8, "isochoric_heat_capacity_MJ_per_m3_K": 2.07, "heat_carriers": {"median_free_path_nm": 130, "median_speed_km_per_s": 2.6, "median_lifetime_ps": 58, "percent_of_heat_capacity_that_carries_half_the_heat": 1.8}, "heat_carriers_along_the_best_direction": {"median_speed_km_per_s": 2.1, "median_lifetime_ps": 51, "percent_of_heat_capacity_that_carries_half_the_heat": 2.1}, "heat_carriers_along_the_worst_direction": {"median_speed_km_per_s": 1.9, "median_lifetime_ps": 62, "percent_of_heat_capacity_that_carries_half_the_heat": 0.53}, "frequency_below_which_heat_is_carried_cm-1": {"50%": 67, "90%": 170}, "percent_of_heat_by_frequency_cm-1": {"0 to 20": 4, "20 to 40": 13, "40 to 60": 21, "60 to 80": 28, "80 to 100": 14, "100 to 120": 4, "120 to 140": 3, "140 to 160": 3, "160 to 180": 6, "180 to 200": 4, "over 200": 2}, "percent_of_heat_by_branch": {"1": 18, "2": 24, "3": 26, "4": 3, "5": 2, "6": 4, "7 to 48": 24}, "modes_that_carry_the_most_heat": [{"branch": 3, "at": "q = (1/7, 0, 1/9)", "equivalent_wavevectors": 12, "frequency_cm-1": 46, "speed_km_per_s": 4.4, "lifetime_ps": 59, "percent_of_heat": 3.7}, {"branch": 3, "at": "q = (1/7, 0, 2/9)", "equivalent_wavevectors": 12, "frequency_cm-1": 69, "speed_km_per_s": 3.6, "lifetime_ps": 95, "percent_of_heat": 3.3}, {"branch": 3, "at": "q = (1/7, 0, 0)", "equivalent_wavevectors": 6, "frequency_cm-1": 35, "speed_km_per_s": 4.9, "lifetime_ps": 69, "percent_of_heat": 3.0}, {"branch": 3, "at": "q = (1/7, 1/7, 1/9)", "equivalent_wavevectors": 12, "frequency_cm-1": 64, "speed_km_per_s": 3.8, "lifetime_ps": 74, "percent_of_heat": 2.9}, {"branch": 3, "at": "q = (1/7, 1/7, 0)", "equivalent_wavevectors": 6, "frequency_cm-1": 59, "speed_km_per_s": 4.3, "lifetime_ps": 99, "percent_of_heat": 2.5}, {"branch": 2, "at": "q = (1/7, 0, 1/9)", "equivalent_wavevectors": 12, "frequency_cm-1": 31, "speed_km_per_s": 3.1, "lifetime_ps": 75, "percent_of_heat": 2.4}, {"branch": 2, "at": "q = (1/7, 0, 0)", "equivalent_wavevectors": 6, "frequency_cm-1": 20, "speed_km_per_s": 2.9, "lifetime_ps": 140, "percent_of_heat": 2.2}, {"branch": 1, "at": "q = (1/7, 0, 0)", "equivalent_wavevectors": 6, "frequency_cm-1": 19, "speed_km_per_s": 2.7, "lifetime_ps": 150, "percent_of_heat": 2.1}], "heat_capacity_weighted_anharmonic_linewidth_percent_of_frequency": 0.75, "cubic_forces_at_classical_thermal_displacements_percent_of_harmonic": 12, "four_phonon_percent_of_heat_carrying_phonons_scattering": 8, "tunnelling_percent_of_conductivity": 1}, "structure": {"cell": {"a": 7.863, "c": 5.479}, "sites": [["Hf", "4d", "1/3", "2/3", 0], ["Hf", "6g", 0.2529, 0, 0.25], ["Si", "6g", 0.6096, 0, 0.25]], "relaxed_in": "r²SCAN", "starting_structure": "a calculated one from the Materials Project"}, "ground_state": {"method": "r²SCAN", "program": "dft", "energy_above_hull_meV_per_atom": 38, "magnetic_order": "none"}, "notes_on_the_results": {"notes": ["Its phonons live so long that scattering by electrons, which is left out, may well dominate. So the conductivity may be several times too high, and fall too fast with temperature.", "The conductivity would be 10% higher without four-phonon scattering, and 1% lower in the relaxation-time approximation.", "Our own correction for the longest sound waves, which phono3py's mesh samples poorly, gives 9% of the conductivity.", "A separate calculation of its harmonic spectrum, by frozen waves, found no imaginary mode at its own wavevectors."]}, "run_times": {"this_property": ["Drawing of randomly displaced supercells: 1 s on 4 vCPUs (AMD EPYC).", "r²SCAN single point, 58 runs: from 33 s (48 atoms, 24 k-points) to 3.6 min (80 atoms, 36 k-points) on 16 vCPUs, summing to 87 min.", "phono3py and FourPhonon, phonon Boltzmann transport with three-phonon scattering and randomly sampled four-phonon processes, after a fit of force constants to given forces (16 atoms, 441 three-phonon q-points): 92 s on 16 vCPUs (AMD EPYC).", "Together these used 24 vCPU-hours."]}}